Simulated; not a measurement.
{"formula": "AgAuO2", "space_group": "I4_122", "property": "orbital make-up of the electronic states", "method": {"name": "r²SCAN, with Löwdin's projections of the states", "program": "our DFT code", "known_error": "In our tests on 61 crystals, our DFT code and VASP agreed within 0.05 eV on a centre and 1 point on a share nine times in ten, but another choice of orbitals often changes a share by 10 to 60% of itself, and typically moves a centre by 0.1 eV, or by 0.3 for an early metal's d and 0.7 for a metal's p."}, "notes": ["Our DFT code projects the states on free atoms' orbitals, made orthogonal by Löwdin's method, and our own script averages over energy, so counts and shares are approximate.", "A shell's centre is the mean energy of the middle 80% of its filled states, over all its element's atoms, and its marks are the means around their 10% and 90% points. Its count includes its share of the bonds, so a formally empty shell has one too.", "What a shell has below the lowest energy that is counted, as in the 2s bands of N, O and F, is left out, so its count can be short.", "Energies are from the Fermi level, and states are counted down to −12 eV. A shell may have gaps between its marks, so its centre is a mean and needn't be a level. Weight in a distant band can pull a mark far out, and the centre too.", "Densities of states are of both spins, and are converged to about 5%, except beside narrow peaks and in dips. Those at the Fermi level are averaged over about 0.1 eV, so beside a steep edge they take in its tail.", "The rest of the states lies in shells that aren't named, such as most elements' outer s, or in no orbital, as between the atoms. Most metals' empty p shells aren't projected on, so their neighbours' counts and shares take in part of that weight.", "These states are calculated without spin–orbit coupling, which would split Au 5d.", "The remaining notes are on the crystal's structure and ground state.", "r²SCAN puts Cu's and Ag's filled d levels too high, so such a compound's gap is typically 0.8 to 1.5 eV too narrow, and can close."], "caution": "The crystal's structure or ground state is in some doubt; see the notes after the results.", "structure": {"cell": {"a": 4.728, "c": 10.668}, "sites": [["Ag", "4a", 0, 0, 0], ["Au", "4b", 0, 0, 0.5], ["O", "8f", 0.2848, 0.25, 0.125]], "relaxed_in": "r²SCAN", "starting_structure": "a calculated one from the Materials Project"}, "values": {"filled_shells": {"Ag 4d": {"electrons_per_atom": 9.7, "centre_eV": -3.05, "lower_mark_eV": -5.0, "upper_mark_eV": -1.4}, "Au 5d": {"electrons_per_atom": 8.9, "centre_eV": -4.68, "lower_mark_eV": -7.3, "upper_mark_eV": -2.3}, "O 2p": {"electrons_per_atom": 4.9, "centre_eV": -4.57, "lower_mark_eV": -7.4, "upper_mark_eV": -1.4}}, "states_at_the_fermi_level_per_eV_per_atom": 0.14, "mean_states_per_eV_per_atom_in_ranges_from_the_fermi_level": {"−1.5 to 0 eV": 0.34, "−0.3 to 0 eV": 0.43, "0 to 0.3 eV": 0.15, "0 to 1.5 eV": 0.27}, "shares_at_the_fermi_level_percent": {"O 2p": 49, "Ag 4d": 35, "Au 5d": 11, "the rest": 5}, "states_at_the_fermi_level_per_eV_per_atom_of_its_element": {"Ag 4d": 0.19, "Au 5d": 0.062, "O 2p": 0.13}}, "ground_state": {"method": "r²SCAN", "program": "our DFT code", "energy_above_hull_meV_per_atom": 71, "magnetic_order": "none"}, "notes_on_the_results": {"notes": ["Within 1.5 eV of the Fermi level the density of states, per eV and atom and averaged over about 0.1 eV, is highest (0.73) at −0.50 eV. It stays above half of that from −0.72 to −0.12 eV. Within 1.5 eV of the Fermi level it is lowest (0.086) at −1.15 eV.", "The remaining notes are on the crystal's structure and ground state.", "The crystal lies 71 meV per atom above another structure of this formula, one from the Materials Project in space group P2_1/c."]}, "run_times": {"this_property": ["Our DFT code, r²SCAN single point with density of states (8 atoms, 8×8×8 k-mesh, 15×15×15 k-mesh for the density of states): 14 s on 16 vCPUs (AMD EPYC)."]}}